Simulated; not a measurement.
{"formula": "Ru2Rh", "space_group": "Cm", "property": "orbital make-up of the electronic states", "method": {"name": "r²SCAN, with Löwdin's projections of the states", "program": "our DFT code", "known_error": "In our tests on 61 crystals, our DFT code and VASP agreed within 0.05 eV on a centre and 1 point on a share nine times in ten, but another choice of orbitals often changes a share by 10 to 60% of itself, and typically moves a centre by 0.1 eV, or by 0.3 for an early metal's d and 0.7 for a metal's p."}, "notes": ["Our DFT code projects the states on free atoms' orbitals, made orthogonal by Löwdin's method, and our own script averages over energy, so counts and shares are approximate.", "A shell's centre is the mean energy of the middle 80% of its filled states, over all its element's atoms, and its marks are the means around their 10% and 90% points. Its count includes its share of the bonds, so a formally empty shell has one too.", "Energies are from the Fermi level, and states are counted down to −12 eV. A shell may have gaps between its marks, so its centre is a mean and needn't be a level. Weight in a distant band can pull a mark far out, and the centre too.", "Densities of states are of both spins, and are converged to about 5%, except beside narrow peaks and in dips. Those at the Fermi level are averaged over about 0.1 eV, so beside a steep edge they take in its tail.", "The rest of the states lies in shells that aren't named, such as most elements' outer s, or in no orbital, as between the atoms. Most metals' empty p shells aren't projected on, so their neighbours' counts and shares take in part of that weight."], "caution": "The crystal's structure or ground state is in some doubt; see the notes after the results.", "structure": {"cell": {"a": 9.767, "b": 2.702, "c": 6.347, "beta": 103.79}, "sites": [["Ru", "2a", 0, 0, 0], ["Ru", "2a", 0.0557, 0, 0.6129], ["Ru", "2a", 0.3346, 0, 0.6666], ["Ru", "2a", 0.6651, 0, 0.3363], ["Rh", "2a", 0.39, 0, 0.2812], ["Rh", "2a", 0.7208, 0, 0.9421]], "relaxed_in": "r²SCAN", "starting_structure": "a calculated one from the Alexandria database"}, "values": {"filled_shells": {"Ru 4d": {"electrons_per_atom": 7.1, "centre_eV": -3.29, "lower_mark_eV": -5.8, "upper_mark_eV": -0.8}, "Rh 4d": {"electrons_per_atom": 8.1, "centre_eV": -3.54, "lower_mark_eV": -5.9, "upper_mark_eV": -1.1}}, "states_at_the_fermi_level_per_eV_per_atom": 0.85, "mean_states_per_eV_per_atom_in_ranges_from_the_fermi_level": {"−1.5 to 0 eV": 0.91, "−0.3 to 0 eV": 0.86, "0 to 0.3 eV": 0.97, "0 to 1.5 eV": 1.35}, "shares_at_the_fermi_level_percent": {"Ru 4d": 65, "Rh 4d": 30, "the rest": 6}, "states_at_the_fermi_level_per_eV_per_atom_of_its_element": {"Ru 4d": 0.82, "Rh 4d": 0.75}}, "ground_state": {"method": "r²SCAN", "program": "our DFT code", "energy_above_hull_meV_per_atom": 20, "magnetic_order": "none"}, "notes_on_the_results": {"notes": ["Within 1.5 eV of the Fermi level the density of states, per eV and atom and averaged over about 0.1 eV, is highest (1.65) at +1.15 eV. Within 1.5 eV of the Fermi level it is lowest (0.85) at the Fermi level.", "The remaining notes are on the crystal's structure and ground state.", "The crystal lies 20 meV per atom above another structure of this formula, one from Alexandria in space group Cmcm."]}, "run_times": {"this_property": ["Our DFT code, r²SCAN single point with density of states (6 atoms, 1,176 k-points, 6,875-point k-mesh for the density of states): 96 s on 16 vCPUs (Intel Xeon)."]}}